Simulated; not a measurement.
{"material": "amorphous SiO₂/largely crystalline HfO₂ with an oxide layer of 75% Rb and 25% Mg", "family": "dipole layers between amorphous silica and largely crystalline hafnia", "design": {"dopant": "Rb", "codopant": "Mg", "share": 25}, "added_cations_1e14_per_cm2": {"Mg": 1.81, "Rb": 5.44}, "method": "Learned potentials made this structure. NEP89 quenched the two films, and PET-MAD relaxed them, and then, with every mass set to 25 u, melted the middle of the stack at 5000 K, held it at 3200 K for 4.5 ps, cooled it to 1400 K in 9 ps and then to 100 K, and relaxed it. r²SCAN at 500 eV (PAW, Γ point, dipole correction) then relaxed it for up to 12 steps, towards 0.12 eV/Å. Atoms tagged 0 stayed where the potentials put them, and those tagged 2 moved as one body. The undoped stacks' and crystalline oxides' values were calculated beforehand in the DFT code, with the same PAW files. A threshold shift is the vacuum step of a blank, which is the same stack with a layer of HfO₂, less this stack's.", "check_against_measurements": "This method missed its check: for six elements, differences between mean shifts were 0.32 V off, where 0.25 was allowed and predicting no change gives 0.44. That supports a large change's direction, and not its size. The other quantities are unchecked. No measured shift was compared for Rb.", "limits": "There is no silicon channel, gate metal or fixed charge, and the layer was put at the interface by hand. The potentials have no explicit long-range electrostatics. PET-MAD's energies favour large dipoles more than r²SCAN's do, so it probably exaggerates differences between layers. The slab's free faces can set its gap. The melt's height is fixed by an assumed volume for each oxide, which the added thickness mostly repeats.", "note": "This is one small glass. Its step scatters from glass to glass by 0.6 to 1.2 V, depending on the layer, so only the mean of many is a prediction. A state's shares are as the DFT code divides it among the atoms, and another division would give other shares.", "zero_of_the_shifts": "The blank only adds HfO₂ to HfO₂, which should shift nothing, yet its vacuum step lies 0.26 ± 0.05 V from that of the stack with no layer, for an unknown cause. So the zero of these shifts is unsure by about that much, and those from the blank were mostly more negative than the measured ones.", "threshold_shift_of_all_cells_V": {"mean": -1.719, "standard_error": 0.12, "cells": 122, "mean_from_the_stack_with_no_layer": -1.463}, "r2SCAN": {"vacuum_step_hafnia_less_silica_eV": 1.97, "slab_gap_eV": 2.713, "highest_filled_state_shares": {"O": 0.94, "Si": 0.0, "Hf": 0.05, "Rb": 0.0, "Mg": 0.01}, "lowest_empty_state_shares": {"O": 0.69, "Si": 0.28, "Hf": 0.0, "Rb": 0.02, "Mg": 0.0}, "threshold_shift_V": -2.424, "largest_force_left_eV_per_angstrom": 0.112, "dopants": {"Mg": {"effective_coordination_number": 4.41, "oxygen_bond_angstrom": 2.01, "share_of_its_oxygens_on_Si": 0.29, "share_of_its_oxygens_on_Hf": 0.71}, "Rb": {"effective_coordination_number": 5.69, "oxygen_bond_angstrom": 2.929, "share_of_its_oxygens_on_Si": 0.57, "share_of_its_oxygens_on_Hf": 0.43}}, "Si_O_Si_bridges": 46, "oxygens_on_one_Si": 4, "O_O_bonds": 0}, "structure_from_the_learned_potentials": {"cell_angstrom": [10.5, 10.5, 29.0], "elements": "O O Si Si Si O O O Si O O Si O O Si O Si O Si Si O O O O O Si O Si O O O O Si O Si Si O O Si O O O O Si O O O O O O Si O O Si O O O O O O Si O Si O Si Si O O O Si Si O O O O O O O Hf O O Hf O Hf O Hf Hf O Hf O Hf Hf O O Hf O O O Hf O O O O O O Hf O O Hf O O Hf O O Hf O Hf O Hf O Hf Hf Hf O Hf O Hf O O O Hf O O O O O O O O O Hf O O Hf O Rb Mg O Mg Rb O Rb O Rb Rb Rb O", "tags": "1110001110011001101110100001111000000010001001111010111100111110101110002211112111212211122112112221222112211121111121111221221112121211221111121111111111111", "positions_angstrom": [[4.95, 9.331, 10.612], [9.602, 0.784, 10.493], [0.885, 6.458, 11.177], [5.177, 0.056, 6.796], [10.236, 8.836, 7.182], [8.065, 0.122, 8.495], [3.344, 3.847, 12.437], [1.338, 7.935, 11.664], [6.452, 1.057, 12.434], [1.141, 4.42, 7.575], [4.697, 5.555, 5.615], [2.442, 4.826, 13.457], [7.82, 1.358, 13.077], [2.021, 5.082, 5.21], [1.091, 3.98, 6.009], [0.86, 0.009, 12.283], [4.755, 9.124, 12.206], [6.965, 6.523, 6.758], [9.085, 10.04, 9.618], [4.777, 4.779, 9.4], [1.304, 6.224, 9.604], [5.476, 10.496, 8.359], [8.062, 6.782, 9.15], [4.266, 1.364, 6.396], [8.49, 2.088, 6.766], [3.159, 6.142, 5.741], [2.283, 10.496, 5.425], [5.23, 0.272, 9.901], [1.342, 5.408, 12.294], [1.424, 1.853, 10.41], [5.103, 6.147, 10.255], [9.384, 10.019, 6.386], [2.674, 8.983, 5.939], [4.204, 9.258, 6.516], [2.622, 1.268, 6.409], [8.585, 3.684, 6.422], [8.774, 4.814, 7.602], [2.877, 6.382, 7.328], [2.406, 0.903, 9.562], [6.706, 0.15, 6.189], [2.934, 7.616, 5.057], [1.292, 8.655, 6.77], [2.161, 9.872, 10.091], [8.154, 0.487, 6.917], [1.854, 2.555, 5.83], [8.484, 8.917, 10.648], [3.21, 4.582, 9.145], [5.709, 10.167, 12.998], [5.245, 3.605, 10.432], [9.471, 7.399, 6.989], [4.863, 3.634, 12.032], [7.084, 4.106, 5.831], [7.314, 6.775, 11.639], [0.285, 1.365, 11.496], [6.429, 0.938, 10.768], [5.072, 7.581, 12.559], [10.009, 3.853, 5.576], [5.543, 4.683, 7.979], [3.21, 9.482, 12.583], [9.759, 6.518, 11.143], [8.448, 7.293, 10.625], [5.73, 4.952, 12.555], [1.886, 9.43, 11.623], [2.164, 1.002, 7.968], [5.757, 6.368, 11.737], [2.068, 5.464, 8.391], [10.362, 2.533, 12.436], [3.93, 1.24, 9.989], [5.364, 2.281, 12.745], [8.352, 6.4, 7.621], [6.032, 5.204, 6.505], [10.206, 9.215, 8.762], [9.39, 3.342, 22.298], [1.884, 10.202, 21.68], [0.252, 8.452, 19.505], [10.471, 1.349, 15.38], [7.593, 9.312, 17.052], [7.84, 9.034, 20.146], [3.327, 8.603, 22.128], [0.611, 5.2, 18.247], [7.682, 4.2, 20.348], [9.001, 8.544, 18.254], [9.969, 8.686, 23.943], [5.942, 3.765, 21.262], [1.915, 1.608, 23.605], [3.096, 1.566, 21.942], [6.202, 0.121, 17.641], [4.97, 5.702, 20.969], [7.267, 3.107, 18.582], [4.144, 3.384, 22.094], [8.702, 1.423, 22.094], [0.659, 0.061, 19.911], [10.278, 5.218, 20.544], [6.826, 4.759, 22.839], [5.942, 0.108, 21.003], [3.318, 3.915, 17.538], [9.781, 7.036, 22.057], [7.228, 7.749, 23.87], [5.952, 6.623, 22.918], [2.456, 10.385, 18.494], [9.895, 10.178, 21.803], [1.52, 3.558, 21.805], [1.996, 8.654, 23.758], [6.724, 2.004, 21.777], [5.414, 9.42, 19.269], [0.641, 6.929, 23.518], [1.738, 6.818, 21.82], [1.911, 1.809, 20.192], [6.463, 7.554, 19.853], [2.536, 5.005, 20.072], [1.908, 5.033, 23.828], [3.288, 1.867, 18.531], [9.909, 1.691, 20.371], [7.707, 1.704, 17.022], [9.799, 1.759, 17.131], [6.825, 1.121, 19.332], [8.735, 5.246, 22.059], [5.148, 6.925, 18.403], [0.479, 3.46, 19.822], [5.337, 3.704, 19.229], [1.22, 6.678, 19.713], [3.038, 5.179, 22.119], [0.527, 3.391, 23.499], [9.296, 3.374, 18.496], [8.398, 8.546, 22.465], [9.911, 1.426, 23.786], [3.66, 8.674, 18.343], [2.579, 6.93, 18.06], [4.359, 1.367, 20.206], [7.394, 10.339, 22.462], [4.066, 5.269, 18.807], [9.931, 5.217, 23.839], [9.67, 7.248, 16.826], [5.412, 8.394, 21.681], [7.43, 6.825, 21.493], [8.024, 6.814, 18.753], [3.957, 6.769, 23.18], [4.323, 0.027, 22.366], [4.725, 1.474, 17.219], [1.176, 2.462, 17.91], [9.198, 5.331, 17.399], [3.006, 8.14, 20.24], [7.296, 4.593, 17.236], [0.703, 10.276, 23.392], [4.664, 9.344, 16.761], [5.669, 3.423, 15.404], [10.446, 2.995, 14.329], [9.994, 0.01, 18.154], [1.49, 4.103, 16.683], [1.603, 7.609, 15.484], [9.95, 4.083, 15.989], [8.888, 9.827, 14.404], [3.248, 5.956, 14.189], [6.023, 7.191, 15.73], [8.336, 3.459, 10.683], [2.848, 0.906, 14.908], [1.726, 3.837, 14.544]]}, "structure_after_r2SCAN": {"cell_angstrom": [10.5, 10.5, 29.0], "elements": "O O Si Si Si O O O Si O O Si O O Si O Si O Si Si O O O O O Si O Si O O O O Si O Si Si O O Si O O O O Si O O O O O O Si O O Si O O O O O O Si O Si O Si Si O O O Si Si O O O O O O O Hf O O Hf O Hf O Hf Hf O Hf O Hf Hf O O Hf O O O Hf O O O O O O Hf O O Hf O O Hf O O Hf O Hf O Hf O Hf Hf Hf O Hf O Hf O O O Hf O O O O O O O O O Hf O O Hf O Rb Mg O Mg Rb O Rb O Rb Rb Rb O", "tags": "1110001110011001101110100001111000000010001001111010111100111110101110002211112111212211122112112221222112211121111121111221221112121211221111121111111111111", "positions_angstrom": [[4.946, 9.326, 10.596], [9.608, 0.781, 10.451], [0.85, 6.5, 11.104], [5.177, 0.056, 6.796], [10.236, 8.836, 7.182], [8.065, 0.122, 8.495], [3.275, 3.78, 12.298], [1.267, 7.974, 11.632], [6.456, 1.08, 12.397], [1.141, 4.42, 7.575], [4.697, 5.555, 5.615], [2.372, 4.78, 13.307], [7.857, 1.414, 12.936], [2.021, 5.082, 5.21], [1.091, 3.98, 6.009], [0.871, 0.06, 12.239], [4.758, 9.139, 12.198], [6.965, 6.523, 6.758], [9.075, 10.035, 9.618], [4.766, 4.777, 9.395], [1.29, 6.298, 9.531], [5.476, 10.496, 8.359], [8.017, 6.801, 9.126], [4.266, 1.364, 6.396], [8.49, 2.088, 6.766], [3.159, 6.142, 5.741], [2.283, 10.496, 5.425], [5.226, 0.269, 9.901], [1.303, 5.399, 12.145], [1.42, 1.866, 10.351], [5.064, 6.154, 10.235], [9.384, 10.019, 6.386], [2.674, 8.983, 5.939], [4.204, 9.258, 6.516], [2.622, 1.268, 6.409], [8.585, 3.684, 6.422], [8.774, 4.814, 7.602], [2.877, 6.382, 7.328], [2.41, 0.9, 9.558], [6.706, 0.15, 6.189], [2.934, 7.616, 5.057], [1.292, 8.655, 6.77], [2.162, 9.866, 10.058], [8.154, 0.487, 6.917], [1.854, 2.555, 5.83], [8.443, 8.919, 10.631], [3.196, 4.581, 9.138], [5.737, 10.176, 12.956], [5.24, 3.588, 10.385], [9.471, 7.399, 6.989], [4.816, 3.607, 11.978], [7.084, 4.106, 5.831], [7.273, 6.745, 11.609], [0.276, 1.399, 11.438], [6.428, 0.946, 10.727], [5.063, 7.595, 12.542], [10.009, 3.853, 5.576], [5.543, 4.683, 7.979], [3.202, 9.476, 12.541], [9.726, 6.535, 11.072], [8.395, 7.298, 10.609], [5.664, 4.934, 12.511], [1.873, 9.451, 11.598], [2.164, 1.002, 7.968], [5.705, 6.359, 11.73], [2.068, 5.464, 8.391], [10.337, 2.623, 12.279], [3.93, 1.24, 9.971], [5.341, 2.27, 12.687], [8.352, 6.4, 7.621], [6.032, 5.204, 6.505], [10.206, 9.215, 8.762], [9.094, 3.378, 21.956], [1.589, 10.239, 21.337], [-0.047, 8.494, 19.167], [10.23, 1.383, 15.133], [7.305, 9.365, 16.732], [7.547, 9.074, 19.774], [3.031, 8.639, 21.785], [0.306, 5.286, 17.915], [7.381, 4.224, 19.998], [8.702, 8.591, 17.95], [9.673, 8.723, 23.6], [5.653, 3.786, 20.936], [1.619, 1.644, 23.262], [2.8, 1.603, 21.599], [5.914, 0.178, 17.308], [4.673, 5.741, 20.598], [6.959, 3.166, 18.23], [3.848, 3.421, 21.751], [8.406, 1.46, 21.751], [0.376, 0.097, 19.591], [9.979, 5.26, 20.203], [6.53, 4.795, 22.496], [5.644, 0.159, 20.678], [3.022, 3.973, 17.265], [9.485, 7.073, 21.714], [6.932, 7.786, 23.527], [5.656, 6.659, 22.575], [2.179, 10.444, 18.15], [9.6, 10.214, 21.46], [1.224, 3.595, 21.462], [1.7, 8.691, 23.415], [6.425, 2.036, 21.454], [5.117, 9.477, 18.92], [0.346, 6.965, 23.175], [1.443, 6.854, 21.477], [1.624, 1.847, 19.862], [6.157, 7.604, 19.528], [2.222, 5.049, 19.738], [1.612, 5.07, 23.485], [3.016, 1.948, 18.244], [9.618, 1.723, 20.014], [7.409, 1.732, 16.681], [9.489, 1.787, 16.861], [6.533, 1.175, 18.99], [8.439, 5.282, 21.716], [4.863, 6.983, 18.068], [0.175, 3.496, 19.512], [5.037, 3.738, 18.885], [0.917, 6.725, 19.394], [2.743, 5.215, 21.776], [0.231, 3.427, 23.156], [8.991, 3.43, 18.148], [8.102, 8.582, 22.122], [9.615, 1.462, 23.443], [3.374, 8.727, 18.008], [2.305, 6.966, 17.728], [4.079, 1.425, 19.889], [7.099, 10.376, 22.119], [3.775, 5.344, 18.524], [9.636, 5.253, 23.496], [9.351, 7.328, 16.458], [5.116, 8.43, 21.338], [7.132, 6.864, 21.144], [7.731, 6.845, 18.407], [3.661, 6.806, 22.837], [4.027, 0.063, 22.023], [4.421, 1.524, 16.906], [0.87, 2.519, 17.611], [8.899, 5.406, 17.079], [2.708, 8.183, 19.892], [7.005, 4.64, 16.863], [0.407, 10.312, 23.049], [4.36, 9.378, 16.399], [5.056, 3.643, 15.29], [10.275, 3.053, 14.164], [9.704, 0.041, 17.828], [1.203, 4.162, 16.461], [1.334, 7.454, 15.199], [9.708, 4.22, 15.649], [8.724, 9.776, 14.341], [3.241, 5.9, 13.974], [5.861, 7.202, 15.536], [8.259, 3.538, 10.861], [2.52, 0.729, 14.954], [1.598, 3.85, 14.377]]}, "run_times": ["melt and quench of 2 cells with the learned potential PET-MAD, 64 runs (157 atoms): 2,213 to 6,063 s each on 4 vCPUs (AMD EPYC, Intel Xeon).", "r²SCAN relaxation, 122 runs (157 atoms): 121 to 1,077 s each on 16 vCPUs (AMD EPYC, Intel Xeon).", "HSE06 single point, 4 runs (157 atoms): 434 to 821 s each on 16 vCPUs (AMD EPYC, Intel Xeon)."]}